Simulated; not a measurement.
{"formula": "Na2LiAsS4", "space_group": "I-42m", "property": "spin–orbit splittings at the band edges", "method": {"name": "r²SCAN with spin–orbit coupling", "program": "dft", "known_error": "In our tests on 11 semiconductors with no atom heavier than tellurium, r²SCAN's split-off energies were typically 5% under the measured ones (in Carrier and Wei, arXiv:cond-mat/0403409), while its gaps are usually too narrow, and its spin splittings have had only one test against measurement (Sakano et al., arXiv:1205.3005)."}, "notes": ["The bands, and so the gap, were made self-consistent with spin–orbit coupling, with no atom moved.", "Coordinates of k are in the reciprocal axes of the conventional cell.", "The remaining notes are on the crystal's structure and ground state.", "The gap in r²SCAN is typically 20 to 30% too narrow, by our tests."], "structure": {"cell": {"a": 7.165, "c": 6.398}, "sites": [["Na", "4c", 0, 0.5, 0], ["Li", "2a", 0, 0, 0], ["As", "2b", 0, 0, 0.5], ["S", "8i", 0.1711, 0.1711, 0.2941]], "relaxed_in": "r²SCAN", "starting_structure": "a calculated one, made by putting other elements into a structure from the Materials Project or the Crystallography Open Database and relaxing it with the learned potential PET-OMat"}, "values": {"r²SCAN_gap_without_the_coupling_eV": 1.98, "r²SCAN_gap_with_the_coupling_eV": 1.96, "valence_top_at": "zone-boundary point k = (1, 0, 0)", "conduction_bottom_at": "zone-boundary point k = (1, 0, 0)", "valence_spin_splitting_meV": 0, "valence_spin_splitting_coefficient_α_eV_Å": "under 0.05", "conduction_spin_splitting_meV": 0, "conduction_spin_splitting_coefficient_α_eV_Å": "under 0.05"}, "ground_state": {"method": "r²SCAN", "program": "dft", "energy_above_hull_meV_per_atom": 23, "magnetic_order": "none"}, "notes_on_the_results": {"notes": ["Without the coupling, the valence edge at the zone-boundary point k = (1, 0, 0) has three levels within 83 meV. With it, the second pair of levels there lies 28 meV lower than the first, and the third 105 meV lower. The closest fit to one threefold level has a split-off energy of 47 meV. That doesn't count as a value, since unrelated levels can fit so small an energy by chance.", "Without the coupling, the conduction edge isn't a threefold level that lies clear of the other bands, so it gets no split-off energy.", "Spins at the valence edge: the band's two branches lie within 1 meV of each other. Near the zone-boundary point k = (1, 0, 0) they have no splitting that is linear in k, or one with a coefficient under 0.05 eV Å. The fit gives about 0.015, which is too small to be resolved here.", "Spins at the conduction edge: the band's two branches lie within 1 meV of each other. Near the zone-boundary point k = (1, 0, 0) they have no splitting that is linear in k, or one with a coefficient under 0.05 eV Å.", "The remaining notes are on the crystal's structure and ground state.", "The crystal's relaxation began in space group P-42_1c with 16 atoms in the primitive cell, and ended within 0.03 Å of the higher symmetry of space group I-42m."]}, "run_times": {"this_property": ["r²SCAN+SOC single point with band energies (8 atoms, 4×4×4 k-mesh, with a search for the band edges over many further k-points): 12 s on 16 vCPUs (Intel Xeon)."]}}